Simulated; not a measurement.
{"formula": "Cd(HF2)2", "space_group": "Fddd", "property": "relaxed structure and formation energy", "method": {"name": "r²SCAN", "program": "dft", "known_error": "On oxides and halides in our tests, it missed measured formation enthalpies by 0.07 eV per atom and volumes by 1% on average. Its competing phases and elements may have used any of our builds. Put on one zero, their energies agreed within 0.13 meV per atom in nine of ten, but about one magnetic run in fifty ended in another state."}, "notes": ["A learned potential took the relaxation's first steps, and DFT finished it. No distortion of lower symmetry was looked for, except any that an order of spins or orbitals brings, so the crystal may be unstable against one.", "The hull is built from a list of measured and predicted phases of these elements, in the same method. Most of those were relaxed by a learned potential and then loosely by DFT, which in a few left the potential's cell as it was.", "The formation energy leaves out zero-point energy, which matters with so much hydrogen.", "The formation energy is relative to hcp Cd, H₂ molecules and F₂ molecules.", "Our list of phases has no other structure of this formula, so none was compared.", "The gap of a halide in r²SCAN is typically 25 to 35% too narrow, by our tests."], "structure": {"origin_choice": 2, "cell": {"a": 5.516, "b": 9.991, "c": 10.383}, "sites": [["Cd", "8a", 0.125, 0.125, 0.125], ["H", "16g", 0.125, 0.125, 0.5049], ["F", "32h", 0.0361, 0.3041, 0.9924]], "relaxed_in": "r²SCAN", "before_relaxation": {"source": "a calculated one, made by putting other elements into a structure from the Materials Project or the Crystallography Open Database and relaxing it with the learned potential PET-OMat", "space_group": "Fddd", "origin_choice": 2, "cell": {"a": 5.606, "b": 10.161, "c": 10.708}, "sites": [["Cd", "8a", 0.125, 0.125, 0.125], ["H", "16g", 0.125, 0.125, 0.503], ["F", "32h", 0.0397, 0.3076, 0.9947]]}}, "values": {"formation_energy_eV_per_atom": -2.025, "energy_above_hull_meV_per_atom": 0, "cohesive_energy_eV_per_atom": 3.35, "band_gap_eV": 5.67, "gap_is_direct": false, "least_direct_gap_eV": 5.71, "density_g_per_cm3": 4.42, "volume_Å3_per_atom": 10.22, "magnetic_order": "none", "dimensions_of_bonding": 3, "is_polar": false, "nearest_neighbours_Å": {"H–F": 1.14, "Cd–F": 2.31}, "neighbours": {"Cd": "8 F (4 at 2.31 and 4 at 2.34 Å) [CdF₈ square antiprism]", "H": "2 F at 1.14 Å (177° apart)", "F": "1 H at 1.14 Å and 2 Cd at 2.31 and 2.34 Å (Cd–F–Cd 112°)"}, "shortest_distances_of_other_pairs_Å": {"Cd–Cd": 3.86}, "lowest_mixture_of_other_formulas": [{"formula": "HF", "space_group": "Cmc2_1", "share_of_atoms": 0.571, "formation_energy_eV_per_atom": -1.647, "structure_is_from": "our own calculations"}, {"formula": "CdF2", "space_group": "Fm-3m", "share_of_atoms": 0.429, "formation_energy_eV_per_atom": -2.495, "structure_is_from": "the Materials Project"}], "energy_above_that_mixture_meV_per_atom": -15}, "notes_on_the_results": {"notes": ["Through its 8 F, Cd shares edges with 4 Cd.", "The relaxed crystal is itself among the listed phases, one from OQMD.", "No moments survive from a start with parallel spins.", "The band gap is indirect, from a point near k = (0, 0, 0.82) to Γ. The least direct gap lies at Γ. Here k is in the reciprocal axes of the conventional cell."]}, "run_times": {"relaxation_and_ground_state": ["r²SCAN single point, 2 runs (14 atoms): 12 s (96 k-points, spin-polarised) and 12 s (256 k-points) on 4 vCPUs (Intel Xeon).", "r²SCAN relaxation (14 atoms, 96 k-points, 6 steps): 13 s on 4 vCPUs (Intel Xeon).", "r²SCAN single point with band energies, 3 runs (14 atoms, 4×4×4 k-mesh): from 7 s (bands at 33 k-points) to 8 s (bands at 72 k-points) on 4 vCPUs, summing to 22 s.", "Together these used 3.9 vCPU-minutes."]}}